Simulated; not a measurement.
{"formula": "Ca2ScRuO6", "space_group": "P2_1/c", "property": "surface energy and band edges", "of": {"face": "(0 1 0)", "termination": "O, with O at 0.51 Å beneath it as cut"}, "method": {"name": "r²SCAN on a slab, with HSE06 for the band edges that are marked so", "program": "dft"}, "notes": ["The cut isn't flat, but goes round some atoms.", "The cut breaks 18.9 Ca–O (2.37 to 2.74 Å) and 9.5 Sc–O (2.09 Å) bonds per nm², for the two new faces together.", "The slab is bare and stoichiometric. A learned potential (PET-OMat) chose its cut and starting positions, from which r²SCAN relaxed it, with its middle held.", "The remaining notes are on the crystal's structure and ground state.", "r²SCAN can choose the wrong magnetic order, or give one to a crystal that really has none."], "caution": "Some of these results are doubtful; see the notes after them.", "values": {"surface_energy_J_per_m2": null, "ionisation_energy_eV": null, "electron_affinity_eV": null}, "structure": {"cell": {"a": 5.436, "b": 5.6, "c": 9.466, "beta": 124.83}, "sites": [["Ca", "4e", 0.2629, 0.0534, 0.7497], ["Sc", "2a", 0, 0, 0], ["Ru", "2d", 0.5, 0, 0.5], ["O", "4e", 0.1656, 0.0298, 0.2589], ["O", "4e", 0.2586, 0.6962, 0.0476], ["O", "4e", 0.358, 0.2127, 0.0504]], "relaxed_in": "r²SCAN", "starting_structure": "a calculated one from the Alexandria database", "slab": {"atoms": 60, "thickness_A": 16.8, "surface_cell": {"a": 5.44, "b": 7.77, "gamma": 90.2}}}, "ground_state": {"method": "r²SCAN", "program": "dft", "energy_above_hull_meV_per_atom": 0, "magnetic_order": "antiferromagnetic"}, "notes_on_the_results": {"notes": ["The slab, or the cell that it's set against, may not have kept the crystal's state of spins and orbitals, since the slab has under a quarter of that cell's gap. So its figures are unreliable, and none is given as a value.", "The remaining notes are on the crystal's structure and ground state.", "Without a U, the gap in r²SCAN of a compound with moments on an open d shell can be several times too narrow.", "The ground state leaves out spin–orbit coupling, which is strong on Ru, and can change or remove the moments, and with them the order and any gap."], "on_the_method": {"known_error": "None applies, since it gives no value."}}, "run_times": {"this_property": ["The learned potential PET-OMat, first guess at the structure, which DFT may not use (20 atoms): 11 s on 4 vCPUs (Intel Xeon).", "The learned potential PET-OMat, screening and relaxations of candidate slabs, 3 runs (at most 96 atoms): from 2.0 min (1 face) to 4.7 min (14 faces) on 16 vCPUs, summing to 9.2 min.", "r²SCAN single point, 13 runs (spin-polarised): from 28 s (40 atoms, 9 k-points, cell with vacuum) to 5.1 min (60 atoms, 70 k-points, cell with vacuum) on 16 vCPUs (AMD EPYC), summing to 21 min.", "r²SCAN single point, 4 runs (spin-polarised): from 75 s (20 atoms, 168 k-points) to 4.9 min (40 atoms, 36 k-points, cell with vacuum) on 4 vCPUs (Intel Xeon), summing to 9.7 min.", "r²SCAN relaxation in a fixed cell, 9 runs (spin-polarised, cell with vacuum): from 64 s (40 atoms, 12 k-points, 6 steps) to 5.1 min (60 atoms, 35 k-points, 6 steps) on 16 vCPUs (AMD EPYC), summing to 19 min.", "r²SCAN single point with band energies, 6 runs (spin-polarised): from 8 s (20 atoms, 36 k-points, bands at 1 k-point) to 7.0 min (60 atoms, 70 k-points, bands at 29 k-points, cell with vacuum) on 16 vCPUs (AMD EPYC), summing to 17 min.", "HSE06 single point with band energies (20 atoms, 36 k-points, bands at 4 k-points, spin-polarised): 48 s on 16 vCPUs (AMD EPYC).", "HSE06 single point, 4 runs (40 atoms, spin-polarised, cell with vacuum): from 2.4 min (9 k-points) to 3.6 min (12 k-points) on 16 vCPUs (AMD EPYC), summing to 12 min.", "Together these used 22 vCPU-hours.", "These runs were for 4 cuts of its faces together."]}}